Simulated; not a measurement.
{"formula": "Cu2MgSiSe2S2", "space_group": "C2", "property": "relaxed structure and formation energy", "method": {"name": "r²SCAN", "program": "dft", "known_error": "On compounds other than oxides and halides in our tests, it missed measured formation enthalpies by 0.06 eV per atom and volumes by 1.6% on average. Its competing phases and elements may have used any of our builds. Put on one zero, their energies agreed within 0.13 meV per atom in nine of ten, but about one magnetic run in fifty ended in another state."}, "notes": ["A learned potential took the relaxation's first steps, and DFT finished it. No distortion of lower symmetry was looked for, except any that an order of spins or orbitals brings, so the crystal may be unstable against one.", "The hull is built from a list of measured and predicted phases of these elements, in the same method. Most of those were relaxed by a learned potential and then loosely by DFT, which in a few left the potential's cell as it was.", "In our tests the cohesive energies of 22 transition metals missed by 0.4 eV per atom on average, and a compound carries its elements' errors in proportion.", "The formation energy is relative to fcc Cu, hcp Mg, diamond Si, trigonal Se and orthorhombic S₈.", "Our list of phases has no other structure of this formula, so none was compared.", "r²SCAN puts Cu's and Ag's filled d levels too high, so such a compound's gap is typically 0.6 to 1.1 eV too narrow, and can close."], "structure": {"cell": {"a": 11.84, "b": 5.529, "c": 5.541, "beta": 117.09}, "sites": [["Cu", "4c", 0.2504, 0, 0.2787], ["Mg", "2a", 0, 0.5118, 0], ["Si", "2b", 0, 0.9853, 0.5], ["Se", "4c", 0.1303, 0.2221, 0.8578], ["S", "4c", 0.1239, 0.7693, 0.3985]], "relaxed_in": "r²SCAN", "before_relaxation": {"source": "a calculated one from the Open Quantum Materials Database", "space_group": "C2", "cell": {"a": 11.913, "b": 5.558, "c": 5.577, "beta": 116.89}, "sites": [["Cu", "4c", 0.2499, 0, 0.2757], ["Mg", "2a", 0, 0.5154, 0], ["Si", "2b", 0, 0.9841, 0.5], ["Se", "4c", 0.1297, 0.2221, 0.8582], ["S", "4c", 0.1246, 0.7681, 0.3997]]}}, "values": {"formation_energy_eV_per_atom": -0.739, "energy_above_hull_meV_per_atom": 22, "cohesive_energy_eV_per_atom": 3.88, "band_gap_eV": 1.68, "gap_is_direct": true, "least_direct_gap_eV": 1.68, "density_g_per_cm3": 4.13, "volume_Å3_per_atom": 20.18, "magnetic_order": "none", "dimensions_of_bonding": 3, "is_polar": true, "nearest_neighbours_Å": {"Si–S": 2.16, "Cu–S": 2.28, "Si–Se": 2.29, "Mg–S": 2.47}, "neighbours": {"Cu": "2 S at 2.28 Å and 2 Se at 2.43 and 2.44 Å [CuS₂Se₂ tetrahedron, angles 101 to 115°]", "Mg": "2 S at 2.47 Å and 2 Se at 2.58 Å [MgS₂Se₂ tetrahedron, angles 103 to 116°]", "Si": "2 S at 2.16 Å and 2 Se at 2.29 Å [SiS₂Se₂ tetrahedron, angles 106 to 113°]", "Se": "1 Si at 2.29 Å, 2 Cu at 2.43 and 2.44 Å and 1 Mg at 2.58 Å", "S": "1 Si at 2.16 Å, 2 Cu at 2.28 Å and 1 Mg at 2.47 Å"}, "shortest_distances_of_other_pairs_Å": {"Cu–Si": 3.69, "Cu–Cu": 3.7, "Cu–Mg": 3.74, "Mg–Si": 3.81}, "lowest_mixture_of_other_formulas": [{"formula": "Cu3SiSe4", "space_group": "I-42m", "share_of_atoms": 0.5, "formation_energy_eV_per_atom": -0.36, "structure_is_from": "OQMD"}, {"formula": "Mg2SiS4", "space_group": "Pnma", "share_of_atoms": 0.438, "formation_energy_eV_per_atom": -1.327, "structure_is_from": "the Materials Project"}, {"formula": "Cu", "share_of_atoms": 0.062}], "energy_above_that_mixture_meV_per_atom": 22}, "notes_on_the_results": {"notes": ["Through its 2 Se and 2 S, Cu shares corners with 4 Cu (Cu–S/Se–Cu 108 to 117°), 4 Mg and 4 Si. Through its 2 Se and 2 S, Mg shares corners with 8 Cu and 4 Si. Through its 2 Se and 2 S, Si shares corners with 8 Cu and 4 Mg.", "No moments survive from a start with parallel spins.", "The band gap is direct, at Γ."]}, "run_times": {"relaxation_and_ground_state": ["The learned potential PET-MAD, first guess at the structure, which DFT may not use (8 atoms): 23 s on 4 vCPUs (Intel Xeon).", "r²SCAN single point, 2 runs (8 atoms): 9 s (60 k-points, spin-polarised) and 22 s (245 k-points) on 4 vCPUs.", "r²SCAN relaxation (8 atoms, 60 k-points, 5 steps): 3 s on one H100 GPU.", "r²SCAN single point with band energies, 2 runs (8 atoms, 60 k-points): 9 s (bands at 5 k-points) and 15 s (bands at 110 k-points) on 4 vCPUs.", "Together these used 5.2 vCPU-minutes and 3 s of an H100."]}}